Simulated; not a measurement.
{"formula": "C14H18O4", "space_group": "P2_1", "property": "spin–orbit splittings at the band edges", "method": {"name": "r²SCAN with spin–orbit coupling", "program": "dft", "known_error": "In our tests on 11 semiconductors with no atom heavier than tellurium, r²SCAN's split-off energies were typically 5% under the measured ones (in Carrier and Wei, arXiv:cond-mat/0403409), while its gaps are usually too narrow, and its spin splittings have had only one test against measurement (Sakano et al., arXiv:1205.3005)."}, "notes": ["The bands, and so the gap, were made self-consistent with spin–orbit coupling, with no atom moved.", "Coordinates of k are in the reciprocal axes of the conventional cell.", "The remaining notes are on the crystal's structure and ground state.", "In a crystal of molecules, the gap in r²SCAN+rVV10 was typically 35 to 45% narrower than by G₀W₀ in our tests."], "structure": {"cell": {"a": 8.07, "b": 9.519, "c": 8.171, "beta": 100.89}, "sites": [["C", "2a", 0.0288, 0, 0.1954], ["C", "2a", 0.0556, 0.9295, 0.9102], ["C", "2a", 0.0593, 0.6859, 0.482], ["C", "2a", 0.0768, 0.5459, 0.0951], ["C", "2a", 0.1337, 0.5347, 0.9268], ["C", "2a", 0.133, 0.9151, 0.0955], ["C", "2a", 0.1863, 0.9484, 0.8046], ["C", "2a", 0.1892, 0.8684, 0.6621], ["C", "2a", 0.3154, 0.0473, 0.8512], ["C", "2a", 0.3219, 0.8778, 0.5746], ["C", "2a", 0.3881, 0.3818, 0.5619], ["C", "2a", 0.4413, 0.1994, 0.0738], ["C", "2a", 0.4492, 0.0604, 0.7674], ["C", "2a", 0.4519, 0.9726, 0.6308], ["H", "2a", -0.01, 0.8294, 0.8769], ["H", "2a", 0.014, 0.9469, 0.31], ["H", "2a", 0.0159, 0.6472, 0.1035], ["H", "2a", 0.0602, 0.1298, 0.5381], ["H", "2a", 0.0733, 0.7397, 0.3675], ["H", "2a", 0.1013, 0.096, 0.233], ["H", "2a", 0.18, 0.5361, 0.2017], ["H", "2a", 0.1643, 0.6125, 0.5154], ["H", "2a", 0.1933, 0.6311, 0.8951], ["H", "2a", 0.2249, 0.4489, 0.9302], ["H", "2a", 0.2644, 0.4016, 0.5921], ["H", "2a", 0.3223, 0.8152, 0.4645], ["H", "2a", 0.3897, 0.2762, 0.5092], ["H", "2a", 0.3974, 0.2566, 0.1727], ["H", "2a", 0.4623, 0.6235, 0.8719], ["H", "2a", 0.449, 0.6345, 0.1947], ["H", "2a", 0.495, 0.2734, 0.9959], ["H", "2a", 0.486, 0.3891, 0.6739], ["O", "2a", 0.0537, 0.7827, 0.6138], ["O", "2a", 0.2552, 0.8439, 0.1517], ["O", "2a", 0.297, 0.1283, 0.9839], ["O", "2a", 0.4106, 0.4859, 0.4422]], "relaxed_in": "r²SCAN+rVV10", "starting_structure": "a measured one from the Crystallography Open Database"}, "values": {"r²SCAN_gap_without_the_coupling_eV": 3.38, "r²SCAN_gap_with_the_coupling_eV": 3.38, "valence_top_at": "zone-boundary point k = (0.5, 0, 0)", "conduction_bottom_at": "zone-boundary point k = (0.5, 0, 0)", "valence_spin_splitting_meV": 0, "valence_spin_splitting_coefficient_α_eV_Å": "under 0.05", "conduction_spin_splitting_meV": 0, "conduction_spin_splitting_coefficient_α_eV_Å": "under 0.05"}, "ground_state": {"method": "r²SCAN+rVV10", "program": "dft", "energy_above_hull_meV_per_atom": 200, "magnetic_order": "none"}, "notes_on_the_results": {"notes": ["Without the coupling, neither edge is a threefold level that lies clear of the other bands, so no split-off energy is given.", "Spins at the valence edge: the band's two branches lie within 1 meV of each other. Near the zone-boundary point k = (0.5, 0, 0) they have no splitting that is linear in k, or one with a coefficient under 0.05 eV Å.", "Spins at the conduction edge: the band's two branches lie within 1 meV of each other. Near the zone-boundary point k = (0.5, 0, 0) they have no splitting that is linear in k, or one with a coefficient under 0.05 eV Å.", "The remaining notes are on the crystal's structure and ground state.", "Its volume ends 5% smaller than in the measured structure from which it began. The calculation leaves out thermal and zero-point expansion."]}, "run_times": {"this_property": ["r²SCAN single point, 2 runs (72 atoms): 11 s (16 k-points) and 41 s (60 k-points) on 16 vCPUs (Intel Xeon).", "r²SCAN single point with band energies, 3 runs (72 atoms, 16 k-points): from 29 s (bands at 17 k-points) to 96 s (bands at 69 k-points) on 16 vCPUs (Intel Xeon), summing to 2.8 min.", "r²SCAN+SOC single point with band energies (72 atoms, 16 k-points, with a search for the band edges over many further k-points): 4.8 min on 16 vCPUs (Intel Xeon).", "Together these used 2.3 vCPU-hours."]}}